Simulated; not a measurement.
{"formula": "Hf3SnO8", "space_group": "P2", "property": "point defect", "of": {"defect": "O vacancy", "site": ["O", "2e", 0.231, 0.9239, 0.329]}, "method": {"name": "DD-RSH-CAM supercell at one k-point, with the atoms held where r²SCAN left them after a search in PBEsol, and corrected for its size", "program": "VASP 6.6.1, with our DFT code for the band gap and the permittivities, and pydefect 0.10.1 for the correction", "known_error": "Seven anion vacancies' levels were 0.2 eV from measured ones on average."}, "notes": ["VASP then ran DD-RSH-CAM on three of the defect's structures and on the perfect cell, with the atoms held. Those are the states that were stable in r²SCAN or might become so, and the hybrid hasn't tested any other charge. The valence-band top is the perfect cell's highest level, moved by r²SCAN's step from its k-point to the true top, and the gap of 6.8 eV is DD-RSH-CAM's by our DFT code. These values leave out spin–orbit coupling, which hardly changes the ground state's gap. DD-RSH-CAM's share of exact exchange falls from 100% at short range to 23% at long range, which is the inverse of the crystal's electronic permittivity, and is half way between at 0.3 Å. Where a band edge is made of d levels whose shell isn't full, DD-RSH-CAM's gap can be far too wide: by 1 to 3 eV in the monoxides from MnO to NiO (Liu et al., 2020, J. Phys.: Condens. Matter 32, 015502). In our tests it is 0.7 eV too wide in TiO₂, whose shell is empty, and in LiCoO₂, whose cobalt has no moment, it is 6.5 eV where HSE06 gives 4.2.", "The remaining notes are on the crystal's structure and ground state.", "The gap in r²SCAN is typically 20 to 30% too narrow, by our tests."], "caution": "Some of these results are doubtful; see the notes after them.", "values": {"host_band_gap_eV": 6.81, "stable_charges": [2, 0], "further_charges_may_be_stable": true, "transition_levels": [{"charges": "+2/0", "above_valence_band_eV": 3.67, "below_conduction_band_eV": 3.13}]}, "structure": {"cell": {"a": 4.882, "b": 5.728, "c": 5.217, "beta": 90.51}, "sites": [["Hf", "1a", 0, 0, 0], ["Hf", "1b", 0, 0.6424, 0.5], ["Hf", "1c", 0.5, 0.4998, 0], ["Sn", "1d", 0.5, 0.1474, 0.5], ["O", "2e", 0.2208, 0.7115, 0.83], ["O", "2e", 0.231, 0.9239, 0.329], ["O", "2e", 0.2729, 0.4225, 0.3251], ["O", "2e", 0.2752, 0.2105, 0.8249]], "relaxed_in": "r²SCAN", "starting_structure": "a calculated one from the Materials Project"}, "ground_state": {"method": "r²SCAN", "program": "our DFT code", "energy_above_hull_meV_per_atom": 34, "magnetic_order": "none"}, "notes_on_the_results": {"notes": ["Charges from +2 to 0 were calculated, in a supercell of 96 atoms whose images lie 11.3 Å apart. There, at one mean-value k-point, away from Γ, VASP relaxed eight defect structures with PBEsol, and then, with r²SCAN, the best at each charge that the defect held. A relaxation stops, often at its first step in the second functional, once it is predicted to gain under 4 meV more in the first or 8 meV in the second, and that gain is counted. One that runs out of steps may have up to 50 meV left. The size correction (after Kumagai and Oba) uses a static permittivity of 17 to 21 by axis. Of three sites it is on the one that is lowest at a charge of +2, by 0.01 and 0.28 eV in PBEsol. Its other charges were started only there, and on another site its levels may differ. Of the four sites that O has, only three were calculated.", "As the Fermi level rises through the gap, the defect's charge goes from +2 to 0. (+2/0) lies 3.67 eV above the valence-band top and 3.13 eV below the conduction-band bottom. It takes more than one electron at once, but there the charge +1 lies 0.05 eV higher, so near that a negative U isn't shown. No negative state was found to be stable in the gap.", "Counting from the valence-band top, the study from r²SCAN's energies, in HSE06's gap of 5.5 eV, has (+2/0) at 2.77 eV. That puts (+2/0) 2.73 eV below HSE06's conduction-band bottom.", "At a charge of +2, its nearest Sn (at first 2.03 Å away) moves about 0.3 Å outwards, and its 2 nearest Hf (at first 2.09 to 2.16 Å away) move about 0.25 Å outwards. At a charge of 0, its nearest Sn (at first 2.03 Å away) moves about 0.35 Å inwards, and its 2 nearest Hf (at first 2.09 to 2.16 Å away) move about 0.15 Å outwards.", "No run was made at a negative charge, since the search stops where PBEsol shows no level of the defect's own for more electrons, so such a state isn't ruled out."]}, "run_times": {"this_property": ["Our DFT code, r²SCAN DFPT permittivity and Born charges with their ground state (12 atoms, 72 k-points, further k-points of its own for the field's response): 1.8 min on 4 vCPUs (AMD EPYC 7R43).", "Our DFT code, RPA@r²SCAN dielectric matrix at one q-point with its ground state (12 atoms, 4 k-points, 1,310 empty bands, 150 eV screening cutoff): 55 s on 16 vCPUs (Intel Xeon).", "Our DFT code, DD-RSH-CAM single point (12 atoms, 36 k-points): 53 s on 16 vCPUs (AMD EPYC).", "Our DFT code, DD-RSH-CAM's screened stand-in single point with band energies (12 atoms, 36 k-points, bands at 2 k-points): 73 s on 16 vCPUs (AMD EPYC).", "Our DFT code, r²SCAN single point (12 atoms, 72 k-points): 16 s on 4 vCPUs (Intel Xeon Platinum 8488C).", "Our DFT code, HSE06 single point with band energies (12 atoms, 36 k-points, bands at 2 k-points): 48 s on 16 vCPUs (AMD EPYC).", "Our DFT code, r²SCAN single point with band energies (12 atoms, 128 k-points, bands at 4 k-points): 18 s on 4 vCPUs (Intel Xeon 6975P-C).", "Our DFT code, r²SCAN DFPT Γ-point phonons, permittivity and Born charges with their ground state (12 atoms, 72 k-points, further k-points of its own for the field's response): 28 s on 16 vCPUs (AMD EPYC).", "pydefect, finite-size charge corrections, 10 runs: 2 s each on 4 vCPUs, summing to 20 s.", "Its runs, timed or not, include those on the perfect crystal, and the semilocal search for the defect's structures."]}}